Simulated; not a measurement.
{"formula": "AlF3", "space_group": "Cmcm", "property": "thermal expansion", "method": {"name": "the quasi-harmonic approximation to first order (Grüneisen's relation), by finite displacements in r²SCAN", "program": "The DFT code for the forces and stresses, with our own scripts for the phonons and their sums", "known_error": "In our test of r²SCAN on 31 insulators without moments, mostly simple and all bonded in three dimensions, the mean coefficient near 300 K was typically 9% from the measured one, and nine in ten were within 20%, while the seven whose axes were compared, all uniaxial, were typically 1 × 10⁻⁶/K off along an axis and 4 at worst, which a crystal that expands more may exceed."}, "notes": ["The phonons are frozen waves at 2 special wavevectors, in supercells of up to 96 atoms, with the crystal pulled and pushed by up to 0.8%.", "The modes and the stiffness are kept as at 0 K, so above 300 K a real crystal's coefficient usually rises further than these do.", "The full quasi-harmonic approximation, which lets the crystal soften as it swells and here, as a simplification, takes each frequency as a straight line in the strain, tends to overshoot in insulators.", "The listed modes are at the volume of 0 K, and their Grüneisen parameters are for pressure from all sides. A single mode's is less sure than a group's, above all at a low frequency.", "Left out are defects, melting and other changes of phase, and any anharmonicity beyond the modes' shift with strain.", "A mean coefficient is over the directions, and at one temperature unless a range is named. The bulk moduli are Reuss's bound. Those at 0 and 300 K are the static lattice's at those temperatures' volumes, so they have only the softening that comes from swelling. The modes are grouped by frequency, and their Grüneisen parameters are weighted by heat capacity. Those, the thermal pressures and any compliances are at the volume of 0 K with zero-point motion, and the mean coefficient is the thermal pressure over three times the modulus there.", "Wavevectors q are in the reciprocal axes of the conventional cell.", "The remaining notes are on the crystal's structure and ground state.", "A real form can lie above another if it is made at high pressure or temperature. DFT can also misrank two forms, as r²SCAN puts rutile above anatase, and hcp Co above bcc.", "The gap of a halide in r²SCAN is typically 25 to 35% too narrow, by our tests."], "caution": "Some of these results are doubtful; see the notes after them.", "structure": {"cell": {"a": 6.927, "b": 11.936, "c": 7.083}, "sites": [["Al", "4a", 0, 0, 0], ["Al", "8d", 0.25, 0.25, 0], ["F", "4c", 0, 0.0274, 0.25], ["F", "8f", 0, 0.2861, 0.0355], ["F", "8g", 0.2223, 0.7269, 0.25], ["F", "16h", 0.1841, 0.1051, 0.5313]], "relaxed_in": "r²SCAN", "starting_structure": "a measured one from the Crystallography Open Database"}, "values": {"mean_linear_expansion_at_300_K_1e-6_per_K": 11.1, "expansion_by_axis_at_300_K_1e-6_per_K": {"a": 6.3, "b": 11.8, "c": 15.2}, "thermal_pressure_by_axis_at_300_K_MPa_per_K": {"a": 1.4, "b": 1.6, "c": 1.8}, "compliances_at_0_K_per_TPa": null, "mean_linear_expansion_by_temperature_1e-6_per_K": {"100 K": 4.0, "200 K": 8.4, "300 K": 11.1, "400 K": 12.5, "500 K": 13.4, "700 K": 14.2, "1000 K": 14.6, "1300 K": null}, "mean_linear_expansion_from_300_to_1000_K_1e-6_per_K": 13.7, "fully_quasi_harmonic_expansion_at_300_K_1e-6_per_K": 11.1, "mean_gruneisen_parameter_at_300_K": 0.67, "mean_frequency_by_third_of_the_modes_cm-1": {"lowest": 184, "middle": 360, "highest": 611}, "gruneisen_parameter_by_third_of_the_modes": {"lowest": 0.7, "middle": 0.5, "highest": 0.8}, "part_of_mean_expansion_by_third_of_the_modes_1e-6_per_K": {"lowest": 4.9, "middle": 3.1, "highest": 3.1}, "thermal_pressure_at_300_K_MPa_per_K": 1.7, "zero_point_swelling_percent_of_volume": 1.31, "volume_at_300_K_Å3_per_atom": 12.43, "density_at_300_K_g_per_cm3": 2.81, "static_bulk_modulus_GPa": 49, "bulk_modulus_at_0_K_GPa": null, "bulk_modulus_at_300_K_GPa": null, "heat_capacity_at_constant_pressure_at_300_K_J_per_K_mol_atoms": 18.7, "specific_heat_at_300_K_J_per_g_K": 0.889, "calculated_wavevectors": [{"at": "q = (1/2, 0, 1/4)", "percent_of_zone": 50.0, "modes_as_cm-1_and_gruneisen_parameter": [[104, 1.2], [110, 1.8], [113, -0.2], [117, 0.4], [141, 1.7], [149, 0.9], [153, 0.6], [159, -0.6], [166, 0.9], [167, 1.1], [173, 0.93], [173, 0.45], [195, -0.25], [199, 0.37], [207, 0.42], [210, 0.46], [216, 0.82], [217, 0.73], [226, 0.56], [232, 0.8], [245, 1.14], [246, 0.63], [265, 0.62], [267, 0.36], [279, 0.36], [292, 0.53], [296, 0.82], [299, 0.66], [319, 0.73], [328, 0.6], [329, 0.14], [329, 0.5], [338, 0.36], [348, 0.24], [349, 0.31], [356, 0.53], [358, 0.63], [360, 0.89], [376, 0.7], [376, 0.41], [379, 0.46], [385, 0.62], [404, 0.44], [418, 0.43], [426, 0.42], [446, 0.55], [457, 0.49], [470, 0.77], [475, 0.86], [497, 0.84], [517, 0.64], [523, 0.68], [533, 0.69], [553, 0.66], [559, 0.89], [561, 0.82], [571, 1.03], [575, 0.91], [579, 0.94], [601, 0.97], [606, 0.94], [606, 0.93], [609, 1.02], [618, 0.98], [621, 0.98], [628, 1.0], [716, 0.54], [720, 0.62], [725, 0.55], [726, 0.56], [737, 0.64], [760, 0.65]]}, {"at": "q = (0, 1/2, 1/4)", "percent_of_zone": 50.0, "modes_as_cm-1_and_gruneisen_parameter": [[76, -0.2], [89, 2.1], [104, 0.7], [104, 1.8], [113, 2.8], [138, -0.1], [146, 0.5], [152, 0.8], [165, 1.9], [176, 0.67], [179, -0.26], [185, 0.31], [196, 0.48], [201, 0.43], [209, 0.69], [214, 0.35], [217, 1.23], [230, 0.2], [235, 0.69], [239, 0.4], [246, 0.49], [246, 0.47], [258, 0.79], [259, 0.93], [281, 0.18], [285, 0.2], [293, 0.52], [294, 0.61], [299, 0.53], [311, 0.85], [321, 0.32], [329, 0.43], [332, 0.02], [339, 0.31], [343, 0.65], [347, 0.45], [352, 0.62], [357, 0.55], [367, 0.84], [368, 0.82], [372, 0.45], [379, 0.64], [388, 0.43], [395, 0.55], [425, 0.34], [469, 0.81], [470, 0.94], [472, 0.86], [479, 0.95], [524, 0.61], [527, 0.85], [534, 0.64], [539, 0.65], [548, 0.83], [556, 0.86], [561, 0.92], [577, 0.55], [599, 0.91], [606, 0.84], [610, 0.75], [612, 0.93], [617, 0.94], [620, 0.95], [627, 0.92], [632, 1.02], [637, 1.02], [692, 0.69], [703, 0.55], [704, 0.54], [709, 0.61], [718, 0.55], [775, 0.62]]}]}, "measured": ["Measured on AlF3 (R-3c): bulk modulus 53.06 GPa (powder, 295 K, diamond-anvil X-ray diffraction).", "Measured on AlF3 (trigonal, R-3c): density 3.1 g/cm³.", "Measured on AlF3 (R-3c): heat capacity 75.08 J/(mol K) (298.15 K, evaluated compilation).", "Measured on AlF3 (R-3c): heat capacity 75.1 J/(mol K) (298 K).", "Measured on AlF3 (α, R-3c): heat capacity 74.85 J/(mol K) (298 K).", "Measured: volume 12.36 Å³/atom (diffraction)."], "ground_state": {"method": "r²SCAN", "program": "dft", "energy_above_hull_meV_per_atom": 8, "magnetic_order": "none"}, "notes_on_the_results": {"notes": ["As a check, a set that samples the zone more coarsely (one special wavevector, in a supercell of 48 atoms) gives a mean coefficient of 11.7 × 10⁻⁶/K and a mean Grüneisen parameter of 0.70, both at 300 K. Along an axis the two sets' coefficients differ by up to 1.6 × 10⁻⁶/K. Both sets were chosen by the learned potential PET-MAD, which gives 10.2 × 10⁻⁶/K for the mean coefficient at 300 K, on a structure that the potential relaxed and DFT didn't.", "By 1300 K its length along an axis has changed by over 1.7%, beyond which this first-order theory isn't trusted. At face value, and if the crystal stays solid, its mean coefficient is 14.8 × 10⁻⁶/K at 1300 K, which isn't counted as a result.", "In the coarser set of wavevectors, the Grüneisen parameters of the groups of modes differ by up to 0.07, and their mean frequencies by up to 1%.", "Modes with a negative Grüneisen parameter cancel 2% of what the rest adds to the mean coefficient. In the coarser set that share is 8%.", "The bulk modulus rises with the volume, where a crystal's usually falls. So only the static one is counted as a result, and the coefficients, which are divided by that at 0 K, are less sure.", "In DFT the crystal has no imaginary mode at the wavevectors that were calculated for these numbers, near the volume that zero-point motion gives it. It is stable throughout the zone in the learned potential PET-MAD, on a structure that the potential relaxed and DFT didn't. But in the learned potentials PET-OMAD and PET-OMat, which relax the structure in place of DFT, the crystal has imaginary modes of 35i and 41i cm⁻¹ at rest or under a slight strain. None of the distortions that DFT tried, which a separate search in learned potentials chose and which were frozen in with nothing relaxed, lowers its energy by as much as 0.3 meV per atom. If it has a very soft mode after all, so few wavevectors miss what that adds.", "A separate calculation of its harmonic spectrum, by frozen waves, found no imaginary mode at its own wavevectors.", "The remaining notes are on the crystal's structure and ground state.", "The crystal lies 8 meV per atom above another structure of this formula, a measured one (COD 1000467) in space group R-3c."]}, "run_times": {"this_property": ["The learned potential PET-OMAD, relaxation, and quasi-harmonic phonons in supercells (24-atom unit cell): 5.0 min on 4 vCPUs (Intel Xeon).", "The learned potential PET-MAD, relaxation, and quasi-harmonic phonons in supercells (24-atom unit cell): 7.2 min on 4 vCPUs (Intel Xeon).", "The learned potential PET-OMat, relaxation, and quasi-harmonic phonons in supercells (24-atom unit cell): 5.4 min on 4 vCPUs (Intel Xeon).", "The learned potential PET-MAD, search for soft phonons and shears in small supercells, with nothing relaxed (24-atom unit cell, 6 irreducible q-points): 71 s on 4 vCPUs (AMD EPYC).", "The learned potential PET-OMat, search for soft phonons and shears in small supercells, with nothing relaxed (24-atom unit cell, 6 irreducible q-points): 53 s on 4 vCPUs (AMD EPYC).", "r²SCAN single point, 366 runs: from 6 s (24 atoms, 128 k-points) to 42 s (96 atoms, 12 k-points) on 16 vCPUs, summing to 2.1 h.", "r²SCAN single point, 25 runs (24 atoms): from 14 s to 21 s (both of those: 96 k-points) on 4 vCPUs (AMD EPYC), summing to 7.2 min.", "Together these used 36 vCPU-hours."]}}